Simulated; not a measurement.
{"formula": "La4Ag3", "space_group": "I4/mmm", "property": "orbital make-up of the electronic states", "method": {"name": "r²SCAN, with Löwdin's projections of the states", "program": "our DFT code", "known_error": "In our tests on 61 crystals, our DFT code and VASP agreed within 0.05 eV on a centre and 1 point on a share nine times in ten, but another choice of orbitals often changes a share by 10 to 60% of itself, and typically moves a centre by 0.1 eV, or by 0.3 for an early metal's d and 0.7 for a metal's p."}, "notes": ["Our DFT code projects the states on free atoms' orbitals, made orthogonal by Löwdin's method, and our own script averages over energy, so counts and shares are approximate.", "A shell's centre is the mean energy of the middle 80% of its filled states, over all its element's atoms, and its marks are the means around their 10% and 90% points. Its count includes its share of the bonds, so a formally empty shell has one too.", "Energies are from the Fermi level, and states are counted down to −12 eV, or −17 for La 5d. A shell may have gaps between its marks, so its centre is a mean and needn't be a level. Weight in a distant band can pull a mark far out, and the centre too.", "Densities of states are of both spins, and are converged to about 5%, except beside narrow peaks and in dips. Those at the Fermi level are averaged over about 0.1 eV, so beside a steep edge they take in its tail.", "The rest of the states lies in shells that aren't named, such as most elements' outer s, or in no orbital, as between the atoms. Most metals' empty p shells aren't projected on, so their neighbours' counts and shares take in part of that weight.", "The d shell of La is wide enough to take in part of the neighbours' states, so its weight in the filled states and at the Fermi level can be too high.", "The f shell of La is empty in the free atom, so its count is mixed in from other states, and its weight in the filled states and at the Fermi level depends much on the projection.", "The remaining notes are on the crystal's structure and ground state.", "r²SCAN can give a metal moments that are too large, or that the real one lacks, and can choose the wrong order."], "structure": {"cell": {"a": 3.853, "c": 27.975}, "sites": [["La", "4e", 0, 0, 0.1624], ["La", "4e", 0, 0, 0.4333], ["Ag", "2a", 0, 0, 0], ["Ag", "4e", 0, 0, 0.2754]], "relaxed_in": "r²SCAN", "starting_structure": "a calculated one from the Alexandria database"}, "values": {"filled_shells": {"La 5d": {"electrons_per_atom": 2.3, "centre_eV": -1.3, "lower_mark_eV": -3.9, "upper_mark_eV": -0.3}, "La 4f": {"electrons_per_atom": 0.1, "centre_eV": -1.19, "lower_mark_eV": -4.7, "upper_mark_eV": -0.1}, "Ag 4d": {"electrons_per_atom": 9.7, "centre_eV": -5.01, "lower_mark_eV": -5.5, "upper_mark_eV": -4.5}}, "states_at_the_fermi_level_per_eV_per_atom": 0.8, "mean_states_per_eV_per_atom_in_ranges_from_the_fermi_level": {"−1.5 to 0 eV": 0.82, "−0.3 to 0 eV": 0.65, "0 to 0.3 eV": 0.82, "0 to 1.5 eV": 1.26}, "shares_at_the_fermi_level_percent": {"La 5d": 71, "La 4f": 8, "Ag 4d": 2, "the rest": 18}, "states_at_the_fermi_level_per_eV_per_atom_of_its_element": {"La 5d": 1.0, "La 4f": 0.12, "Ag 4d": 0.046}}, "ground_state": {"method": "r²SCAN", "program": "our DFT code", "energy_above_hull_meV_per_atom": 62, "magnetic_order": "ferromagnetic"}, "notes_on_the_results": {"notes": ["Within 1.5 eV of the Fermi level the density of states, per eV and atom and averaged over about 0.1 eV, is highest (2.61) at the upper end of that range. Within 1.5 eV of the Fermi level it is lowest (0.59) at −0.30 eV."]}, "run_times": {"this_property": ["Our DFT code, r²SCAN single point with density of states (7 atoms, 9×9×9 k-mesh, 17×17×17 k-mesh for the density of states, spin-polarised): 63 s on 16 vCPUs (AMD EPYC)."]}}